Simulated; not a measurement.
{"formula": "HfPd5Zn", "space_group": "P4/mmm", "property": "relaxed structure and formation energy", "method": {"name": "r²SCAN", "program": "dft", "known_error": "On alloys and other crystals with few anions or none in our tests, it missed measured formation enthalpies by 0.05 eV per atom and volumes by 1.5% on average. Its competing phases and elements may have used any of our builds. Put on one zero, their energies agreed within 0.13 meV per atom in nine of ten, but about one magnetic run in fifty ended in another state."}, "notes": ["A learned potential took the relaxation's first steps, and DFT finished it. No distortion of lower symmetry was looked for, except any that an order of spins or orbitals brings, so the crystal may be unstable against one.", "The values with spin–orbit coupling rest on a further run, with no atom moved. All the others leave it out.", "The hull is built from a list of measured and predicted phases of these elements, in the same method. Most of those were relaxed by a learned potential and then loosely by DFT, which in a few left the potential's cell as it was.", "In our tests the cohesive energies of 22 transition metals missed by 0.4 eV per atom on average, and a compound carries its elements' errors in proportion.", "The states at the Fermi level are averaged over about 0.1 eV.", "A label such as Pd1 counts that element's sites, in the structure's order.", "The formation energy is relative to hcp Hf, fcc Pd (ferromagnetic in r²SCAN, unlike the real metal; the moments lower that metal by about 10 meV per Pd atom) and hcp Zn.", "Our list of phases has no other structure of this formula, so none was compared."], "structure": {"cell": {"a": 4.035, "c": 6.897}, "sites": [["Hf", "1a", 0, 0, 0], ["Pd", "1c", 0.5, 0.5, 0], ["Pd", "4i", 0, 0.5, 0.2783], ["Zn", "1d", 0.5, 0.5, 0.5]], "relaxed_in": "r²SCAN", "before_relaxation": {"source": "a calculated one from the Alexandria database", "space_group": "P4/mmm", "cell": {"a": 4.092, "c": 6.891}, "sites": [["Hf", "1a", 0, 0, 0], ["Pd", "1c", 0.5, 0.5, 0], ["Pd", "4i", 0, 0.5, 0.2774], ["Zn", "1d", 0.5, 0.5, 0.5]]}}, "values": {"formation_energy_eV_per_atom": -0.622, "energy_above_hull_meV_per_atom": 88, "cohesive_energy_eV_per_atom": 4.67, "band_gap_eV": 0.0, "states_at_fermi_level_per_eV_per_atom": 0.35, "unenhanced_sommerfeld_coefficient_mJ_per_K2_per_mol_of_atoms": 0.82, "density_g_per_cm3": 11.48, "volume_Å3_per_atom": 16.04, "magnetic_order": "none", "formation_energy_with_spin_orbit_eV_per_atom": -0.619, "band_gap_with_spin_orbit_eV": 0.0, "states_at_fermi_level_with_spin_orbit_per_eV_per_atom": 0.35, "dimensions_of_bonding": 3, "is_polar": false, "nearest_neighbours_Å": {"Pd–Zn": 2.53, "Hf–Pd": 2.78, "Pd–Pd": 2.78}, "neighbours": {"Hf": "12 Pd (8 at 2.78 and 4 at 2.85 Å) [cuboctahedron]", "Pd1": "8 Pd at 2.78 Å and 4 Hf at 2.85 Å [cuboctahedron]", "Pd2": "2 Zn at 2.53 Å, 2 Hf at 2.78 Å and 7 Pd (2 at 2.78, 4 at 2.85 and 1 at 3.06 Å)", "Zn": "8 Pd at 2.53 Å [cube]"}, "lowest_mixture_of_other_formulas": [{"formula": "Hf3Pd12Zn", "space_group": "P4/mmm", "share_of_atoms": 0.762, "formation_energy_eV_per_atom": -0.767, "structure_is_by_analogy": true}, {"formula": "Pd5Zn3", "space_group": "Pbam", "share_of_atoms": 0.191, "formation_energy_eV_per_atom": -0.512, "structure_is_by_analogy": true}, {"formula": "PdZn", "space_group": "P4/mmm", "share_of_atoms": 0.048, "formation_energy_eV_per_atom": -0.596, "structure_is_from": "the Materials Project"}], "energy_above_that_mixture_meV_per_atom": 88}, "notes_on_the_results": {"notes": ["No lower state came from starting with parallel spins."]}, "run_times": {"relaxation_and_ground_state": ["The learned potential PET-MAD, first guess at the structure, which DFT may not use (7 atoms): 9 s on 4 vCPUs (AMD EPYC).", "r²SCAN single point, 5 runs (7 atoms): from 7 s (294 k-points, light settings) to 16 s (294 k-points, spin-polarised, light settings) on 4 vCPUs (Intel Xeon), summing to 63 s.", "r²SCAN relaxation (7 atoms, 384 k-points, 7 steps): 29 s on 4 vCPUs (Intel Xeon).", "r²SCAN single point with band energies (7 atoms, 384 k-points, bands at 193 k-points): 27 s on 4 vCPUs (Intel Xeon).", "r²SCAN single point with density of states (7 atoms, 245 k-points, 1,960-point k-mesh for the density of states): 20 s on 4 vCPUs (Intel Xeon).", "r²SCAN+SOC single point with density of states (7 atoms, 245 k-points, 1,960-point k-mesh for the density of states): 58 s on 16 vCPUs (Intel Xeon).", "Together these used 25 vCPU-minutes."]}}